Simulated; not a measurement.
{"property": "adsorption energy", "adsorbate": "Mo(NMe2)4", "adsorbate_name": "tetrakis(dimethylamido)molybdenum", "adsorbate_formula": "C8H24MoN4", "surface": "bare W(110)", "series": ["Adsorption of compounds of Mo on bare W(110), changing the ligands", "Adsorption of the compounds M(NMe2)4 on bare W(110), changing the central atom M", "Adsorption of Mo(NMe2)4 on the close-packed faces of bare metals, changing the metal", "Adsorption of Mo(NMe2)4 on the metals, nitrides and oxides that meet in selective deposition, changing the surface"], "definition": "The energy of the slab with one adsorbate, less those of the relaxed clean slab and the free adsorbate, so that a negative one means binding. It has no zero-point, thermal or spin–orbit term.", "method": "Plane-wave PAW DFT, with a dipole correction and Gaussian smearing of 0.2 eV, extrapolated to none. r²SCAN+rVV10 relaxed the slabs at a cutoff of 570 eV with a Γ-centred 3×3 mesh. rev-vdW-DF2 and vdW-DF2 each relaxed the lowest structure and its references again, with no search of its own (so a looser form may be lower in it) and with the slab scaled to its own lattice, at 510 eV (570 for vdW-DF2). The free adsorbate is in a box, at Γ with 0.01 eV of smearing, relaxed from a conformer that the learned potential OrbMol chose. The DFT code's cutoffs are the middle of a smooth edge, and its single points have its search for lower electronic states. The slab's runs have no spin, and that with the adsorbate was tested for a magnetic state.", "slab": "The slab was cut from the bulk crystal, with 4 atomic layers. The lowest 2 are held at the bulk's places. Its cell has 64 W, and one adsorbate on one side, which is 0.88 per nm².", "search": "The learned potential PET-MAD with D3 and another learned potential proposed poses from 240 starts and 48 further moves. DFT took a few steps in 13 trials, and went on to relax 5. The search was for the whole molecule, and didn't look for its reactions, whose products may lie much lower. Starts were put in contact, so a barrier may lie between the gas and a structure here.", "known_errors": "Against 16 measured energies of NH₃ and small organic molecules on Cu, Ag, Au and Pt, r²SCAN+rVV10 failed our check. It missed them by 0.22 eV on average (31% of their mean), always binding too strongly, and changes between like cases by 0.22 eV (42%). The other methods' errors in the energies were 11% in rev-vdW-DF2, 34% in vdW-DF2 and 55% in RPBE (4 cases). None of those adsorbates had Mo. Against the RPA on its own structures, on Cu, Ru, Mo and TiN, r²SCAN+rVV10 bound molecules more strongly by 0.42 eV on average (44%, in 38 cases), and atoms and radicals by 0.45 eV (12%, in 17). rev-vdW-DF2 did so by 21% and 13%. In 70 random cases, two searches that were at least as thorough as this one differed by over 0.05 eV in five (by up to 1.2 eV, or about 50%), and in a sixth only one of them found a minimum with the molecule whole. So a lower structure is missed in a few per cent or more. In 25 cases, 1.3 to 2 times the area moved the energy by 0.02 eV on average (1%), and 0.19 at most. On ten metallic faces two more held layers moved CO's and O's energies by 0.06 eV on average (2%), and by 0.13 at most.", "doubts": ["Some of these results are doubtful; see the notes after them."], "adsorption_energy_eV": {"r²SCAN+rVV10": -4.86, "rev-vdW-DF2": -4.34, "vdW-DF2": null}, "why_null": {"vdW-DF2": "It didn't keep this form in that functional. It is split into C4H12MoN2 (bonded to the surface's W) and 2 × C2H6N (bonded to the surface's W). Within the adsorbate 2 Mo–N bonds opened."}, "agreement": "The 2 functionals agree on the sign. They span 0.52 eV, or 11% of r²SCAN+rVV10's value.", "lower_product_from_another_start": {"about": "So in r²SCAN+rVV10 the whole adsorbate is at best metastable. The barrier to this wasn't calculated and may be high, and other products may lie lower.", "binding": "It is split into C8H22MoN4 (bonded to the surface's W) and 2 × H (bonded to the surface's W). Within the adsorbate 3 C–H bonds opened and 1 Mo–H bond formed.", "energy_from_the_same_zero_eV": {"r²SCAN+rVV10": -6.94, "rev-vdW-DF2": -6.16, "vdW-DF2": -3.22}}, "in_r²SCAN+rVV10": {"geometry": {"about": "A bond here is a distance within 0.4 Å of the sum of two covalent radii, or 0.3 Å with H.", "binding": "Its Mo is bonded to 2 W of the surface; 3 of its N are each bonded to 1 W of the surface.", "bonds_to_the_surface": {"adsorbate Mo (which had bonds to 4 N) to surface W": {"ang": [2.62, 2.79], "bond_index_ICOBI": [0.89, 0.46]}, "adsorbate N (which had bonds to 2 C and 1 Mo) to surface W": {"ang": [2.16, 2.16, 2.17], "bond_index_ICOBI": [0.55, 0.54, 0.49]}}, "height_of_its_lowest_Mo_over_the_outermost_W_ang": 2.2, "its_most_changed_bonds_free_and_adsorbed_ang": {"Mo–N": [[1.94, 2.367], [1.94, 2.363], [1.94, 2.192], [1.94, 1.981]], "C–N": [[1.453, 1.481], [1.453, 1.481], [1.453, 1.476], [1.453, 1.476]], "C–H": [[1.091, 1.112], [1.099, 1.086], [1.091, 1.1], [1.091, 1.099]]}, "largest_move_in_the_slab_but_for_H_ang": {"W": 0.21}, "shortest_distance_to_its_periodic_images_ang": 3.41}, "parts_of_the_energy_eV": {"straining_the_slab": 0.61, "straining_the_adsorbate": 5.92, "between_its_periodic_images_without_the_slab": -0.03, "joining_the_two_in_those_shapes": -11.36}, "rVV10's_term_within_the_whole_eV": -1.56, "bader_charges_e": {"net_on_the_adsorbate's_atoms": -1.05, "at_its_closest_bonds_before_and_after": {"adsorbate Mo (which had bonds to 4 N)": [1.87, 1.12], "adsorbate N (which had bonds to 2 C and 1 Mo)": [-1.13, -1.16], "surface W": [-0.06, 0.02]}}, "dipole_of_the_free_adsorbate_debye": 0.0, "work_function_clean_and_covered_eV": [4.99, 3.04], "d_band_centre_of_the_clean_site_from_the_fermi_level_eV": {"W": 0.0}, "other_relaxed_structures": [{"binding": "Its Mo is bonded to 4 W of the surface; 2 of its N are each bonded to 1 W of the surface; 2 of its H are each bonded to 1 W of the surface; 1 of its C is bonded to 1 W of the surface.", "closest_bonds": ["adsorbate Mo (which had bonds to 4 N) to surface W, 2.65 Å", "adsorbate Mo (which had bonds to 4 N) to surface W, 2.74 Å"], "energy_from_the_same_zero_eV": -4.12}], "structure": {"about": "In Å, from the slab's nearest atom, with z along the outward normal.", "cell_ang": [[10.951, 0.0, 0.0], [-3.65, 10.325, 0.0], [0.0, 0.0, 31.0]], "adsorbate": ["Mo 1.74 -1.38 2.02", "C 1.30 -2.01 4.49", "N 0.85 -2.63 3.27", "C 0.03 -3.79 3.50", "H 1.92 -2.69 5.10", "H 0.47 -1.65 5.11", "H 1.94 -1.12 4.29", "H -0.29 -4.22 2.55", "H -0.86 -3.53 4.09", "H 0.58 -4.56 4.07", "C -0.51 1.08 2.94", "N -0.27 -0.14 2.14", "C -1.34 -1.04 2.61", "H -0.14 0.96 3.97", "H -1.59 1.27 2.99", "H -0.06 1.97 2.51", "H -2.33 -0.60 2.39", "H -1.27 -2.03 2.14", "H -1.28 -1.18 3.70", "C 4.80 -2.68 2.94", "N 3.58 -2.86 2.14", "C 3.08 -4.17 2.60", "H 5.34 -3.64 2.98", "H 5.50 -1.97 2.51", "H 4.56 -2.38 3.97", "H 3.83 -4.96 2.37", "H 2.13 -4.44 2.13", "H 2.93 -4.18 3.69", "C 4.36 0.31 2.59", "N 3.01 0.41 2.03", "C 2.47 1.65 2.60", "H 4.96 -0.41 2.03", "H 4.37 -0.01 3.64", "H 4.87 1.29 2.53", "H 2.17 1.53 3.66", "H 1.59 1.98 2.05", "H 3.22 2.45 2.55"], "nearest_atoms_of_the_slab": ["W 0.00 0.00 0.00", "W 3.62 -2.56 0.00", "W 2.78 0.10 -0.10", "W 5.52 0.05 -0.22", "W 1.82 2.67 -0.22", "W 1.82 -5.13 -0.23", "W -1.83 -2.55 -0.23", "W 0.90 -2.55 -0.17", "W 4.57 -5.13 -0.23", "W -2.75 0.04 -0.23", "W 6.37 -2.54 -0.22", "W -0.91 2.60 -0.22", "W -0.90 -5.11 -0.22", "W 4.59 2.66 -0.27"]}}, "as_the_other_functionals_relaxed_it": {"rev-vdW-DF2": {"lattice_longer_by_percent": 0.3, "bond_from_its_Mo_to_W_ang": 2.62}}, "orbital_levels_from_the_vacuum_eV": {"about": "An empty level within 1.2 eV of the vacuum is left out.", "r²SCAN+rVV10": {"free_adsorbate": {"highest_filled": -2.67}}}, "notes_on_the_results": {"doubts": ["It counts as whole, but has 2 Mo–N bonds stretched by over 18%, and so has gone part of the way to a reaction."]}, "runs_below": "They are those on the slab with its adsorbate, and any that ran out of memory. The references' had like inputs, and are left out with their warnings. The first steps were stopped after six on purpose, which the DFT code can call a failure.", "run_times": ["run in the DFT code that needed more memory, 3 runs: 71 to 185 s each on 8 vCPUs (AMD EPYC).", "relaxations with a learned potential, and not DFT (101 atoms): 59 s on one shared H100.", "search for poses with the learned potential PET-MAD-S 1.6.0 and D3 (101 atoms): 1,393 s on 16 vCPUs (AMD EPYC).", "r²SCAN+rVV10 first steps from several poses in the DFT code, 4 runs (101 atoms): 1,396 to 2,780 s each on 8 vCPUs (AMD EPYC).", "r²SCAN+rVV10 relaxation, 5 runs (101 atoms): 240 to 3,234 s each on 8 vCPUs (AMD EPYC).", "r²SCAN+rVV10 single point (101 atoms): 998 s on 32 vCPUs (Intel Xeon).", "r²SCAN+rVV10 single point, 2 runs (101 atoms): 346 to 397 s each on 16 vCPUs (AMD EPYC).", "rev-vdW-DF2 relaxation, 2 runs (101 atoms): 680 to 735 s each on 8 vCPUs (AMD EPYC).", "rev-vdW-DF2 single point, 2 runs (101 atoms): 93 to 136 s each on 16 vCPUs (AMD EPYC).", "vdW-DF2 relaxation, 2 runs (101 atoms): 407 to 1,361 s each on 16 vCPUs (AMD EPYC).", "vdW-DF2 single point, 2 runs (101 atoms): 128 to 133 s each on 16 vCPUs (AMD EPYC)."]}